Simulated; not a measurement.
{"formula": "Sr3BiN", "space_group": "Pm-3m", "property": "point defect", "of": {"defect": "interstitial H"}, "method": {"name": "HSE06 supercell at one k-point, with the atoms held where r²SCAN+rVV10 left them after a search in PBEsol, and corrected for its size", "program": "VASP 6.6.1, with our DFT code for the band gap and the permittivities, and pydefect 0.10.1 for the correction", "known_error": "Hydrogen's levels were 0.09 eV from measured ones on average in eight semiconductors."}, "notes": ["Charges from +1 to −1 were calculated, in a supercell of 50 atoms whose images lie 11.6 Å apart. There, at one mean-value k-point, away from Γ, VASP relaxed eleven defect structures with PBEsol, and then, with r²SCAN+rVV10, the best at each charge that the defect held. A relaxation stops, often at its first step in the second functional, once it is predicted to gain under 4 meV more in the first or 8 meV in the second, and that gain is counted. One that runs out of steps may have up to 50 meV left. The size correction (after Kumagai and Oba) uses a static permittivity of 28.", "Only its likeliest places were calculated, so a lower one may have been missed. Only the nearest neighbours are listed, so longer bonds may be left out.", "A shallow level's depth isn't the hybrid's own, since the model takes its mass and permittivity from the study in r²SCAN.", "The remaining notes are on the crystal's structure and ground state.", "The ground state's two gaps alone don't show whether spin–orbit coupling has inverted the bands.", "Without spin–orbit coupling, the gap in r²SCAN+rVV10 of a compound of Pb, Bi or Po can be far wider than the real one, as it is in PbTe and Bi₂Te₃.", "With spin–orbit coupling a gap in r²SCAN+rVV10 is usually too narrow, unless the bands are inverted, so it needn't be nearer the real one than the gap without."], "caution": "Some of these results are doubtful; see the notes after them.", "structure": {"cell": {"a": 5.199}, "sites": [["Sr", "3c", 0, 0.5, 0.5], ["Bi", "1a", 0, 0, 0], ["N", "1b", 0.5, 0.5, 0.5]], "relaxed_in": "r²SCAN+rVV10", "starting_structure": "a calculated one from the Materials Project"}, "values": {"host_band_gap_eV": 0.92, "stable_charges": [1, 0], "transition_levels": [{"charges": "+1/0", "above_valence_band_eV": 0.92, "below_conduction_band_eV": 0.0, "kind": "shallow donor"}]}, "ground_state": {"method": "r²SCAN+rVV10", "program": "our DFT code", "energy_above_hull_meV_per_atom": 0, "magnetic_order": "none"}, "notes_on_the_results": {"notes": ["VASP then ran HSE06 on three of the defect's structures and on the perfect cell, with the atoms held. Those are the states that were stable in r²SCAN or might become so, and the hybrid hasn't tested any other charge. The valence-band top is the perfect cell's highest level, moved by r²SCAN's step from its k-point to the true top, and the gap of 0.9 eV is HSE06's by our DFT code. These values leave out spin–orbit coupling, which narrows the ground state's gap by 0.21 eV.", "As the Fermi level rises through the gap, the defect's charge goes from +1 to 0. (+1/0) is shallow: no deeper state of its electron was found, and a hydrogen-like model with a calculated band mass of 0.32 free-electron masses binds it by under 0.01 eV. No negative state was found to be stable in the gap (though the crossing (+1/−1) lies only 0.27 eV inside the conduction band).", "Counting from the valence-band top, the study from r²SCAN+rVV10's energies, in the same gap, has (+1/0) shallow, under 0.01 eV from the conduction-band bottom by a hydrogen-like model.", "At a charge of +1, it has 1 N at 1.04 Å.", "In HSE06 some of the charge is in a band at a charge of 0, so that state is left out.", "These further numbers aren't settled. A state at a charge of 0 isn't counted, since some of the charge is in a band. If it is counted, then by HSE06's own states, at +1, 0 and −1, (+1/0) lies 0.31 eV inside the conduction band. The energy of so spread an electron depends on the cell. At its one k-point, the perfect crystal's lowest empty level lies 0.50 eV above the conduction-band bottom, and the electron gains up to 0.09 eV by exchange with itself.", "The remaining notes are on the crystal's structure and ground state.", "Learned potentials relaxed some other structures of this formula and put them higher, and DFT didn't calculate them, so one may still be lower."]}, "run_times": {"this_property": ["Our DFT code, r²SCAN single point, 2 runs (5 atoms): 5 s (54 k-points) and 6 s (256 k-points) on 4 vCPUs (AMD EPYC).", "Our DFT code, r²SCAN single point with band energies, 3 runs (5 atoms): from 5 s (256 k-points, bands at 2 k-points) to 10 s (256 k-points, bands at 44 k-points) on 4 vCPUs (AMD EPYC), summing to 21 s.", "Our DFT code, HSE06 single point (5 atoms, 108 k-points): 14 s on 16 vCPUs (AMD EPYC).", "Our DFT code, r²SCAN DFPT Γ-point phonons, permittivity and Born charges with their ground state (5 atoms, 256 k-points, 2,048-point k-mesh for the density and further k-points of its own for the field's response): 26 s on 16 vCPUs (AMD EPYC).", "pydefect, finite-size charge corrections, 13 runs: 2 to 3 s each on 4 vCPUs (AMD EPYC), summing to 33 s.", "Its runs, timed or not, include those on the perfect crystal, and the semilocal search for the defect's structures."]}}